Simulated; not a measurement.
{"reaction": "SiMe2Cl2 + HF → SiMeFCl2 + CH4", "what": "Exchange of Me in dichlorodimethylsilane with HF, in the gas", "ligands": {"Me": "methyl"}, "about": "Each species is calculated as one uncharged molecule in vacuum, in its lowest form found, whatever its form in a real solid, liquid or vapour. Molecules are chosen to fill series, and some have never been made.", "series": ["Exchange of Me in SiMe2Z2 with HF, in the gas", "Exchange of Me in SiMe2Cl2 with a co-reactant, in the gas"], "method": {"program": "The DFT code, in Gaussian basis sets, with all electrons and scalar relativity (X2C).", "structures": "Shapes, conformers and spins were searched with the learned potential OrbMol-v2. The lowest few of each spin were then relaxed in PBE0-D3(BJ), which also gave the harmonic vibrations. That used x2c-TZVPPall on C and H, and the energies' basis on other atoms.", "energies": "Single points on those structures, each with a search for lower electronic states, in x2c-TZVPPall (quadruple zeta from K on) with added diffuse functions, and with no counterpoise correction. Open shells are unrestricted, and so is a singlet where that lowers it. Each species has the spin that is lowest in ωB97M-V, which is the main method. ωB97M(2) is a double hybrid.", "CCSD(T)": "On restricted Hartree–Fock orbitals, in x2c-TZVPPall, plus MP2's change on going to x2c-QZVPPall with added diffuse functions. Hf to Hg instead have cc-pwCVTZ-PP and cc-pwCVQZ-PP, with core potentials. The valence is correlated, with any shells just under it, and the rest is frozen. It isn't extrapolated to a complete basis.", "thermal_terms": "An ideal gas at 1 bar, of rigid rotors with PBE0-D3(BJ)'s unscaled harmonic vibrations. The entropy of modes under about 100 cm⁻¹ is damped by Grimme's formula. Only one conformer counts, so entropies and free energies of floppy molecules are rough. All the methods share these terms, and the spin–orbit shift.", "charges_and_bond_orders": "Intrinsic charges and spin populations come from the DFT code's own form of intrinsic atomic orbitals, and bond orders are Wiberg–Mayer indices in similar orbitals.", "spin_orbit_coupling": "Only degenerate radicals' first-order lowering is counted, from their PBE0 orbitals, or for a free atom from the DFT code's built-in PBE atom."}, "check_against_measurements": "On 30 measured exchange enthalpies (nearly all the mean, per ligand, of replacing all of a centre's halides, methyls or hydrides with HF or water), ωB97M-V is off by a mean of 5 kJ/mol (11%), and passes the marks that were set beforehand. Its changes between like molecules are 19% off, and 58 of the 58 clear ones have the right sign. The other methods' mean errors are PBE0-D3(BJ) 15% on 32, r²SCAN-D4 10% on 32, ωB97M(2) 9.7%, CCSD(T) 7.6%. Cases that the two ωB97M functionals were probably fitted to don't count for those.", "check_of_the_search": "Of 139 random reactions that were searched again, with 2.5 times the effort and other random starts, 0 of 263 species and 2 of 32 saddles came out over 4 kJ/mol lower. The largest fall in a barrier was 41 kJ/mol (13%). The reaction enthalpies moved by a mean of 0.1 kJ/mol (0.04%). That leaves out 1 whose repeat hadn't ended.", "products_less_reactants": {"enthalpy_at_298_K_kJ_per_mol": {"ωB97M-V": -133.9, "PBE0-D3(BJ)": -124.7, "r²SCAN-D4": -140.1, "ωB97M(2)": -134.1, "CCSD(T)": -135.5}, "agreement": "The 5 values agree on its sign. They span 15 kJ/mol, or 12% of ωB97M-V's.", "its_parts_kJ_per_mol": {"ωB97M-V electronic energy": -136.3, "spin–orbit shift": 0.0, "PBE0-D3(BJ) zero-point energy": 3.8, "heating to 298 K": -1.5}, "PBE0-D3(BJ)_entropy_at_298_K_J_per_mol_K": 1, "ωB97M-V_Gibbs_energy_at_1_bar_kJ_per_mol": {"298 K": -134, "500 K": -134, "700 K": -133}, "D3(BJ)_dispersion's_part_of_PBE0's_value_kJ_per_mol": 5.8}, "barrier": {"path": "One step, in the reactant's spin, in which one molecule of the co-reactant binds to the centre, and passes a hydrogen to the leaving ligand's donor atom. No other mechanism was searched, and one may be faster. Any complex of the two reactants isn't calculated here. Where a Lewis acid meets a base such as NH3 or H2O, the barrier from their complex can be higher by 100 kJ/mol or more.", "search": "It's the lowest found in 16 tries with the learned potential OrbMol-v2, refined in PBE0-D3(BJ). Only the potential's own saddle, which lies close by, was followed downhill to both sides.", "check_against_measurements": "This kind of step is unchecked, as the check had no such case. A check on 9 measured activation energies (of β-hydride elimination from alkyls of B, Al and Ga, and of the decay of SiH4, Si2H6 and GeH4) missed its marks, as only 5 gave a saddle in PBE0. With ωB97M-V added for such saddles, 9 of the same cases give one, and ωB97M-V is off by a mean of 10 kJ/mol (6.3%), and most on Si2H6, whose saddle lies under its products. Its changes between like molecules are 83% off, and too few are clear for a verdict.", "from_the_separate_reactants_to_the_saddle_without_tunnelling": {"enthalpy_at_298_K_kJ_per_mol": {"ωB97M-V": 151.1, "PBE0-D3(BJ)": 146.2, "r²SCAN-D4": 135.3, "ωB97M(2)": 160.3, "CCSD(T)": 165.5}, "agreement": "The 5 values agree on its sign. They span 30 kJ/mol, or 20% of ωB97M-V's.", "its_parts_kJ_per_mol": {"ωB97M-V electronic energy": 158.0, "spin–orbit shift": 0.0, "PBE0-D3(BJ) zero-point energy": -1.2, "heating to 298 K": -5.7}, "PBE0-D3(BJ)_entropy_at_298_K_J_per_mol_K": -141, "ωB97M-V_Gibbs_energy_at_1_bar_kJ_per_mol": {"298 K": 193, "500 K": 223, "700 K": 253}, "D3(BJ)_dispersion's_part_of_PBE0's_value_kJ_per_mol": -6.0}, "saddle_in_PBE0-D3(BJ)": {"imaginary_wavenumber_cm⁻¹": 878, "breaking": [{"bond": "F–H", "length_Å": 1.231, "order": 0.28}, {"bond": "Si–C", "length_Å": 2.107, "order": 0.47}], "forming": [{"bond": "C–H", "length_Å": 1.293, "order": 0.43}, {"bond": "Si–F", "length_Å": 1.913, "order": 0.3}], "moving_hydrogen's_intrinsic_charge_e": 0.37, "centre's_intrinsic_charge_e": 1.31, "atoms_Å": "Si 0.000 0.000 0.000; C 1.082 0.119 -1.495; H 0.784 -0.620 -2.237; H 0.974 1.112 -1.938; H 2.126 -0.012 -1.214; C -1.437 1.458 0.497; H -0.858 2.353 0.288; H -1.491 1.251 1.562; H -2.471 1.664 0.168; Cl 1.284 0.922 1.421; Cl -0.278 -1.792 0.953; F -1.476 -0.403 -1.148; H -1.663 0.560 -0.404"}}, "rates": {"method": "Transition-state theory for this one path, with no tunnelling or recrossing, for a free precursor molecule in 100 Pa of the co-reactant. It's capped where the step or its reverse would outrun the collisions of hard spheres 5 Å across. Where the two bind by over about 90 kJ/mol, most of the precursor can be held as their complex, and reacts more slowly than this. It's the forward rate alone, in the high-pressure limit, so a small molecule at a reactor's pressure can be far slower, and a surface far faster. The rates aren't checked against measurements, and an error of 10 kJ/mol changes one 8-fold at 300 °C. The methods share their entropies, whose error can be tenfold too, and isn't in the spread.", "200 °C": {"log10_of_the_rate_per_s": {"ωB97M-V": -14.2, "PBE0-D3(BJ)": -13.7, "r²SCAN-D4": -12.4, "ωB97M(2)": -15.2, "CCSD(T)": -15.8}, "spread_across_methods_in_powers_of_ten": 3.3, "in_ωB97M-V": {"set_by": "the saddle", "ΔH_kJ_per_mol": 150, "log10_of_the_prefactor_of_exp(−ΔH/RT)_per_s": 2.4}}, "300 °C": {"log10_of_the_rate_per_s": {"ωB97M-V": -11.3, "PBE0-D3(BJ)": -10.8, "r²SCAN-D4": -9.8, "ωB97M(2)": -12.1, "CCSD(T)": -12.6}, "spread_across_methods_in_powers_of_ten": 2.8, "in_ωB97M-V": {"set_by": "the saddle", "ΔH_kJ_per_mol": 150, "log10_of_the_prefactor_of_exp(−ΔH/RT)_per_s": 2.4}}, "400 °C": {"log10_of_the_rate_per_s": {"ωB97M-V": -9.2, "PBE0-D3(BJ)": -8.8, "r²SCAN-D4": -8.0, "ωB97M(2)": -9.9, "CCSD(T)": -10.3}, "spread_across_methods_in_powers_of_ten": 2.3, "in_ωB97M-V": {"set_by": "the saddle", "ΔH_kJ_per_mol": 150, "log10_of_the_prefactor_of_exp(−ΔH/RT)_per_s": 2.5}}}, "species": [{"species": "SiMe2Cl2", "name": "dichlorodimethylsilane", "formula": "C2H6Cl2Si", "spin": "singlet", "starts_relaxed": {"by the learned potential": 16, "by DFT, until clearly higher": 1}, "in_PBE0-D3(BJ)": {"bonds_to_the_centre": [{"ligand": "Me", "count": 2, "distances_Å": {"Si–C": 1.849}, "bond_order": 0.89, "relaxed_force_constant_N_per_m": 306, "ligand's_intrinsic_charge_e": -0.26}, {"ligand": "Cl", "count": 2, "distances_Å": {"Si–Cl": 2.059}, "bond_order": 0.88, "relaxed_force_constant_N_per_m": 268, "ligand's_intrinsic_charge_e": -0.34}], "angles_degrees": {"C–Si–C": [115], "C–Si–Cl": [109], "Cl–Si–Cl": [108]}, "centre's_charge_e": {"intrinsic": 1.2, "Bader": 2.88}, "dipole_moment_D": 2.41, "highest_filled_level_eV": -8.64, "orbital_gap_eV": 8.3, "zero_point_energy_kJ_per_mol": 203.6, "entropy_at_298_K_J_per_mol_K": 359, "strongest_harmonic_infrared_bands_[cm⁻¹,km/mol]": [[547, 119], [810, 75], [836, 128], [862, 86], [1280, 63]], "atoms_Å": "Si 0.000 0.000 0.000; C 0.774 -0.042 -1.679; H 0.045 -0.366 -2.423; H 1.137 0.951 -1.952; H 1.616 -0.735 -1.693; C -1.443 1.147 0.153; H -1.139 2.171 -0.071; H -1.846 1.118 1.166; H -2.232 0.855 -0.543; Cl 1.432 0.557 1.372; Cl -0.620 -1.903 0.484"}}, {"species": "HF", "name": "hydrogen fluoride", "formula": "HF", "smiles": "F", "spin": "singlet"}, {"species": "SiMeFCl2", "name": "dichlorofluoro(methyl)silane", "formula": "CH3Cl2FSi", "spin": "singlet", "starts_relaxed": {"by the learned potential": 16, "by DFT, until clearly higher": 3}, "in_PBE0-D3(BJ)": {"bonds_to_the_centre": [{"ligand": "Me", "count": 1, "distances_Å": {"Si–C": 1.835}, "bond_order": 0.87, "relaxed_force_constant_N_per_m": 321, "ligand's_intrinsic_charge_e": -0.26}, {"ligand": "F", "count": 1, "distances_Å": {"Si–F": 1.586}, "bond_order": 0.66, "relaxed_force_constant_N_per_m": 543, "ligand's_intrinsic_charge_e": -0.55}, {"ligand": "Cl", "count": 2, "distances_Å": {"Si–Cl": 2.035}, "bond_order": 0.91, "relaxed_force_constant_N_per_m": 295, "ligand's_intrinsic_charge_e": -0.32}], "angles_degrees": {"C–Si–Cl": [112], "C–Si–F": [110], "Cl–Si–Cl": [109], "Cl–Si–F": [107]}, "centre's_charge_e": {"intrinsic": 1.44, "Bader": 3.03}, "dipole_moment_D": 2.14, "highest_filled_level_eV": -9.39, "orbital_gap_eV": 9.01, "zero_point_energy_kJ_per_mol": 114.8, "entropy_at_298_K_J_per_mol_K": 348, "strongest_harmonic_infrared_bands_[cm⁻¹,km/mol]": [[590, 164], [753, 54], [803, 57], [814, 108], [925, 152]], "atoms_Å": "Si 0.000 0.000 0.000; C 0.205 -1.208 -1.366; H 0.130 -2.227 -0.985; H -0.572 -1.057 -2.117; H 1.181 -1.080 -1.836; F 0.110 1.482 -0.554; Cl 1.445 -0.219 1.415; Cl -1.823 -0.173 0.887"}}, {"species": "CH4", "name": "methane", "formula": "CH4", "smiles": "C", "spin": "singlet"}], "run_times": ["search over shapes, conformers and spins, with the learned potential OrbMol-v2, 4 runs (2 to 11 atoms): 10 to 35 s each on 4 vCPUs (AMD EPYC).", "PBE0-D3(BJ) relaxations and vibrations, in the DFT code, 4 runs (2 to 11 atoms): 4 to 146 s each on 4 vCPUs (AMD EPYC).", "single points in four functionals, with PBE0's charges and bond orders, in the DFT code, 5 runs (2 to 13 atoms): 9 to 99 s each on 4 vCPUs (AMD EPYC).", "CCSD(T) in a triple-zeta basis, and MP2 in a quadruple-zeta one, in the DFT code, 2 runs (11 to 13 atoms): 30 to 58 s each on 16 vCPUs (AMD EPYC).", "CCSD(T) in a triple-zeta basis, and MP2 in a quadruple-zeta one, in the DFT code, 2 runs (2 to 5 atoms): 3 to 5 s each on 4 vCPUs (AMD EPYC).", "CCSD(T) in a triple-zeta basis, and MP2 in a quadruple-zeta one, in the DFT code (8 atoms): 32 s on 8 vCPUs (AMD EPYC).", "search for the saddle point, with the learned potential OrbMol-v2 (13 atoms): 133 s on 4 vCPUs (AMD EPYC).", "PBE0-D3(BJ) saddle search and vibrations, in the DFT code (13 atoms): 93 s on 4 vCPUs (AMD EPYC)."]}